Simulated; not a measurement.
{"formula": "Ag3Au4Ga", "space_group": "I4/mmm", "property": "optical response and colour of a metal", "method": {"name": "r²SCAN", "program": "dft", "known_error": "In our tests on 21 metals, its reflectance near 633 nm missed the measured one by 4 percentage points in the median, but by 19 to 28 in copper, TiN and AuAl₂, and in an earlier test by 38 in VN."}, "notes": ["The spectrum is that of independent particles, without local fields or spin–orbit coupling. The free electrons' damping isn't calculated, but taken as 0.1 eV. The transitions between bands are smeared by 0.1 eV, and their lifetimes, which would smooth peaks and dips, are left out.", "A reflectance is a flat surface's at normal incidence, and the colour is that of its mirror reflection in daylight. They and ε are means over polarisations. The film is free-standing and has that mean ε, and the sunlight is AM1.5G. The sphere is far smaller than the wavelength, and a value for a range is a mean over photon energy.", "r²SCAN puts the filled d bands of Ag and Au too high, so any transitions from them begin too low, in a true metal by some tenths of an eV.", "The lowest plasmon is taken as the first energy at which ε₁ rises through zero with an ε₂ under 2, or under 5 if that zero is sharp."], "structure": {"cell": {"a": 4.14, "c": 16.067}, "sites": [["Ag", "2a", 0, 0, 0], ["Ag", "4e", 0, 0, 0.2483], ["Au", "8g", 0, 0.5, 0.1219], ["Ga", "2b", 0, 0, 0.5]], "relaxed_in": "r²SCAN", "starting_structure": "a calculated one from the Alexandria database"}, "values": {"unscreened_plasma_energy_of_free_electrons_eV": 7.11, "least_unscreened_plasma_energy_over_polarisations_eV": 5.93, "polarisation_of_plasmon_and_onset": "across c", "lowest_plasmon_eV": null, "interband_onset_eV": null, "reflectance_percent": {"450 nm": 54, "550 nm": 72, "633 nm": 82, "650 nm": 84}, "permittivity_at_633_nm": {"ε1": -15, "ε2": 7.0}, "interband_ε2": {"0.5 eV": 83, "0.75 eV": 64, "1 eV": 44, "1.25 eV": 19, "1.5 eV": 11, "2 eV": 6.4, "3 eV": 7.5, "5 eV": 4.1}, "plasmonic_quality_−ε1/ε2_at_633_nm": 2.2, "colour_CIELAB": {"L*": 88, "a*": 0, "b*": 15, "C*": 15}, "sunlight_absorbed_by_an_opaque_piece_percent": 20, "daylight_through_a_10_nm_film_percent": 40, "width_of_hyperbolic_range_eV": 0.0, "absorption_of_a_small_sphere_in_water_um2_per_um3": {"400 to 700 nm": 26, "700 to 1350 nm": 1.5}, "mean_interband_ε2_from_800_to_2500_nm": 42}, "ground_state": {"method": "r²SCAN", "program": "dft", "energy_above_hull_meV_per_atom": 39, "magnetic_order": "none"}, "notes_on_the_results": {"notes": ["The free electrons' plasma energy is 7.11 eV (7.6 across c and 5.9 along c). The plasmon is given for light polarised across c, where the crystal conducts best. That polarisation's ε₁ first rises through zero at 6.04 eV, but with an ε₂ of 3.7 that is too damped to count as a plasmon. With such a loss a zero counts only if its width is under a fifth of its energy, and this one's width is 5.78 eV. That polarisation has no plasmon up to 24 eV.", "Up to 8 eV, the mean ε₂ of the transitions between bands has a local peak of 7.5 at 3.0 eV. For light polarised across c, the ε₂ of the transitions between bands is already over 1 at 0.3 eV, the lowest energy that is looked at, so no onset is given.", "The absorption of a small sphere of it in water has no strong, clear peak between 0.5 and 5 eV, but rises to 92 μm² per μm³ by 5 eV. The sphere's plasmon needs ε₁ near −3.5 and a small ε₂.", "From 6.93 eV to 7.57 eV, ε₁ is negative for one polarisation and positive for another, and that is the widest of several such stretches. But to count as hyperbolic it has to be larger in size than ε₂ in both, and no such range is 0.05 eV wide. Within that stretch it comes nearest at 7.40 eV, where ε is 0.17 + 3.2i across c and −0.17 + 3.3i along c."]}, "run_times": {"this_property": ["r²SCAN single point with independent-particle optics (8 atoms, 512 k-points, 118 bands, k·p interpolation between the k-points): 84 s on 4 vCPUs (AMD EPYC)."]}}